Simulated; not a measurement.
{"formula": "RuCuZnGa", "space_group": "Pmmm", "property": "electric field gradients and quadrupole couplings", "method": {"name": "r²SCAN", "program": "dft", "known_error": "In our tests on 74 crystals, 83 quadrupole couplings of various elements lay typically 10% from the measured ones, and within 25% four times in five, though small ones can be far off."}, "notes": ["The gradients are for atoms at rest. Vzz is the tensor's principal value of largest size. A coupling is the size of eQVzz/h, for the isotope's tabulated quadrupole moment Q (Stone, IAEA, INDC(NDS)-0833, 2021)."], "caution": "Some of these results are doubtful; see the notes after them.", "values": {"sites": {"Ru": {"Vzz_1e21_V_per_m2": -2.28, "asymmetry": 0.14, "isotope": "101Ru", "quadrupole_coupling_size_MHz": 25.3, "highest_NQR_line_MHz": 7.57}, "Cu": {"Vzz_1e21_V_per_m2": 5.05, "asymmetry": 0.47, "Vzz_axis": "along a", "isotope": "63Cu", "quadrupole_coupling_size_MHz": 26.9, "highest_NQR_line_MHz": 13.9}, "Zn": {"Vzz_1e21_V_per_m2": 5.38, "asymmetry": 0.17, "isotope": "67Zn", "quadrupole_coupling_size_MHz": 15.9, "highest_NQR_line_MHz": 4.74}, "Ga": {"Vzz_1e21_V_per_m2": 7.23, "asymmetry": 0.92, "isotope": "69Ga", "quadrupole_coupling_size_MHz": 29.9, "highest_NQR_line_MHz": 16.9}}}, "structure": {"cell": {"a": 3.142, "b": 4.023, "c": 4.141}, "sites": [["Ru", "1a", 0, 0, 0], ["Cu", "1g", 0, 0.5, 0.5], ["Zn", "1d", 0.5, 0, 0.5], ["Ga", "1f", 0.5, 0.5, 0]], "relaxed_in": "r²SCAN", "starting_structure": "a calculated one from the Alexandria database"}, "ground_state": {"method": "r²SCAN", "program": "dft", "energy_above_hull_meV_per_atom": 19, "magnetic_order": "none"}, "notes_on_the_results": {"notes": ["By Löwdin's projections, Cu's d orbitals hold 9.76 electrons, and dxy + dx²−y² − (dxz + dyz)/2 − dz² is −0.01, with z along the axis of Vzz. These counts move charge from anions to cations, so they compare only between sites with like neighbours, and to about 0.03 electron. A positive imbalance makes Vzz more positive, but uneven p orbitals, which aren't counted, often outweigh it.", "At Ru, Zn and Ga, a coarser mesh of k-points may change the gradient by up to a quarter, or by 0.04 × 10²¹ V/m² where it is small.", "Where the asymmetry is near 1, Vzz's sign and axis say little."]}, "run_times": {"this_property": ["r²SCAN single point with electric field gradients, 2 runs (4 atoms): 13 s (7,410 k-points) and 32 s (19,000 k-points) on 16 vCPUs (AMD EPYC).", "r²SCAN single point (4 atoms, 3,960 k-points): 39 s on 4 vCPUs (AMD EPYC).", "Together these used 15 vCPU-minutes."]}}